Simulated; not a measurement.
{"what": "Modifying a surface, as before an etch: added HCl, on a rearranged form of amorphous Al₂O₃ with OH", "coverage": "6 HCl molecules in the cell, which is 5.4 per nm²", "series": "The coverage changes, through 1, 2, 4, 6 and 8 in the cell.", "method": "Plane-wave PAW DFT in our DFT code, with a smooth cutoff centred on 570 eV, a Γ-centred 2×2 mesh, a dipole correction, and Gaussian smearing of 0.02 eV, extrapolated to zero. Slabs and gases were relaxed in r²SCAN+rVV10. RPBE, rev-vdW-DF2 and HSE06 are single points on the r²SCAN+rVV10 structures and lattice, and of those only rev-vdW-DF2 has dispersion. The cell keeps the untreated lattice, so a modified layer can be strained. Energies have no zero-point, thermal or spin–orbit terms, and none is a barrier. Each slab's energy had a search for lower electronic states, spin-polarised ones included (a lighter one in HSE06). Each gas is the lowest of a few shapes, in each functional's own lowest spin, which needn't be the measured ground state.", "starting_surface": "Al₃₆H₁₄O₆₁, over 110.9 Å². The slab was cut from a glass that the learned potential PET-MAD-S 1.6 quenched from the melt, and that r²SCAN+rVV10 relaxed to zero stress. Its lower part is held, and carries three split water molecules. That potential placed the water, and annealed the slab, and r²SCAN+rVV10 then chose among several forms. This is one patch of 1.1 nm² of one glass, whose sites differ from each other and from other patches'. All that, and any count in its name, describes the surface as it was first made. A further search with nothing added, on learned potentials and then in DFT, found a rearranged form, which is the start here. Its energy against the first, in eV a cell, is -0.96 in r²SCAN+rVV10, -0.97 in RPBE and -1.06 in rev-vdW-DF2. Back bonds broken: 7 Al–O. New ones: 8 Al–O. It has 2 fewer OH and 1 more H₂O. Some H has gone into the slab, down to 3.5 Å under the first form's top cation. Atoms other than H, N, O, S and halogens that lie over 1.2 Å from the first places that they best match: 1 Al (up to 1.3 Å). A real surface needn't have this form.", "search": "Basin hopping with short anneals, on the learned potentials PET-MAD-XS and PET-MAD-S (1.6), which have no spin, tried 9,791 structures, with the added atoms on the surface, in its bonds and beneath it. From the lowest, 200 more were tried on another learned potential. The lowest from a search that began on the surface as it was first made was a start and a candidate too. The lowest structures at a neighbouring coverage (after a further search) and with other added elements were also tried here, first on a learned potential. The surface's own atoms could move, but none was added or lost. A structure didn't count if a molecule had come off (but for a hydride that hydrogen bonds hold), if two like added atoms had bonded, if one lay among the held atoms, or if it stood over 6 Å above the starting top. DFT calculated 18 of them and relaxed 11, with PET-MAD-S choosing the optimiser's steps. The lowest in this cell needn't be the real surface's form, nor one that it can reach.", "known_errors": "This surface's values haven't been checked against measurements. On elemental metals, r²SCAN+rVV10 overbound 14 measured adatoms by a mean 12% of their bonds (0.41 eV), and RPBE erred by 5%. Against nine measured enthalpies of reactions among main-group gases, the bare electronic energies were off by a mean 2% (0.16 eV) in r²SCAN+rVV10, 8% in RPBE, 5% in rev-vdW-DF2 and 2% in HSE06. Against four of tungsten's fluorides, which also lack spin–orbit coupling, r²SCAN+rVV10 overbound by a mean 7% (0.9 eV). Removal energies haven't been checked against measurements, and aren't etch rates. They can jump by several eV between coverages, with how well the hole heals. Of about 1,600 whose remaining atoms another calculation also reached, a fifth were over 10% lower with the rest in its lowest known form. RPBE's removal energies can be far below the others'. In one test each on Si, TiN and HfO₂, relaxing the slabs in RPBE at its own volume raised them by 1, 5 and 19% (up to 0.65 eV), which closed under a fifth of that difference. A second search, twice as hard and from another seed, ended over 0.05 eV a cell above or below the first in 3 of 78 plain overlayers, and in 33 of 76 rebuilt layers. Those 33 differed by a median 3% of the mean reaction energy (0.04 eV), and four by over 10%. On the same structures and one k-point, VASP differed from our DFT code by a mean 0.7% in both 173 reaction energies (0.01 eV) and 100 removal energies (0.03 eV). Lower structures can still have been missed. A rebuilt layer's shift of levels depends on the structure that its search ended in, which all the methods share. In 76 such layers a second search moved it by a mean 22% (0.24 eV) in r²SCAN+rVV10, and by up to 2 eV, with a change of sign. It moved 78 plain overlayers' shifts by a mean 4%, and seven of those by 0.05 to 0.5 eV.", "lowest_structure_in_r²SCAN+rVV10": "Back bonds broken in the cell: 4. Added atoms that lie beneath a neighbour, other than H on N, O or a halogen: 0. Atoms other than H, N, O, S and halogens that lie over 1.2 Å from the starting places that they best match: 2 Al (up to 3.5 Å; 1 lifted by over 1.5 Å, and at most 2.3). Still whole: 0 of the 6 HCl. New bonds to the starting surface's terminal groups aren't counted, though those can take part. Formed, and still on the surface: 2 H₂O (2 bonded to an atom of the surface).", "reaction_energies_eV (negative is downhill)": [{"reaction": "HCl(g) → HCl(surface, split or whole)", "mean_from_the_starting_surface": {"r²SCAN+rVV10": -1.07, "RPBE": -0.49, "rev-vdW-DF2": -0.92, "HSE06": -0.82}, "methods_on_its_sign": "they agree", "mean_from_4_to_6_in_the_cell": {"r²SCAN+rVV10": -0.73, "RPBE": -0.23, "rev-vdW-DF2": -0.63, "HSE06": -0.48}}], "taking_off_an_atom": {"about": "The energy to take one atom of the surface into the gas, alone or with ligands from within 5 Å. PET-MAD-S ranked up to 12 unlike atoms that have enough within that reach, mostly with only their own and the nearest others, and DFT relaxed what the easiest of those left behind. That had no further search, so each value is an upper bound on its reaction's energy in this cell. A lone atom was taken from a modified site. Bonds and moves are net changes, since a like atom can drop into the hole. Only these products were tried.", "from_this_surface": [{"leaves_as": "AlCl₃(g)", "its_unpaired_electrons_in_r²SCAN+rVV10": 0, "energy_eV": {"r²SCAN+rVV10": 3.09, "RPBE": 1.36, "rev-vdW-DF2": 2.74, "HSE06": 2.26}, "methods_on_the_sign": "they agree", "bonds_cut": {"Al–O": 1}, "its_ligands": "It had 3 of its 3 ligands already.", "atoms_tried": 4, "largest_move_of_the_rest_Å": 0.35}, {"leaves_as": "H₂O(g)", "its_unpaired_electrons_in_r²SCAN+rVV10": 0, "energy_eV": {"r²SCAN+rVV10": 1.05, "RPBE": 0.5, "rev-vdW-DF2": 0.94, "HSE06": 0.78}, "methods_on_the_sign": "they agree", "bonds_cut": {"Al–O": 1}, "its_ligands": "It had 2 of its 2 ligands already.", "atoms_tried": 12, "largest_move_of_the_rest_Å": 0.27}]}, "the_modified_layer": {"about": "All in r²SCAN+rVV10, as means over each group. For the surface's own atoms, two numbers are the values before and after the modification. Bonds are judged by distance. A back bond joins two of the starting surface's atoms, other than H and terminal groups, and counts as broken once it's 25% longer or another atom has gone into it. ICOHP (more negative for a stronger covalent bond, and not a bond energy) and the bond order ICOBI come from our DFT code's own, still provisional projection, and compare only between bonds of the same elements. Bader's charges are left out where their basins are in doubt. Löwdin's depend on the projection, and show only trends.", "added_atoms": [{"atoms": "5 Cl, bonded to 1 Al", "height_over_those_Å": 1.04, "Bader_charge_e": -0.82, "Löwdin_charge_e": -0.32, "Cl–Al": {"length_Å": 2.183, "range_Å": [2.11, 2.34], "ICOHP_eV": -6.38, "ICOBI": 0.74}}, {"atoms": "1 Cl, held by hydrogen bonds alone", "Bader_charge_e": -0.72, "Löwdin_charge_e": -0.49}, {"atoms": "6 H, bonded to 1 O", "height_over_those_Å": 0.56, "Bader_charge_e": 0.62, "Löwdin_charge_e": 0.39, "H–O": {"length_Å": 0.984, "range_Å": [0.96, 1.01], "ICOHP_eV": -8.94, "ICOBI": 0.72}}], "lowest_and_highest_added_atom_over_the_starting_top_Å": [-4.73, 1.48], "mean_distance_to_the_nearest_like_added_atom_Å": {"Cl": 3.47, "H": 3.08}, "the_surface's_atoms": [{"atoms": "2 Al, bonded to 1 Cl of the added atoms", "rise_Å": 0.69, "Bader_charge_e": [2.58, 2.57], "change_of_Löwdin_charge_e": -0.14, "back_bonds_an_atom": {"before": 3.5, "kept": 3.0, "broken": 0.5}, "kept_back_bonds": {"to": "O", "length_Å": [1.772, 1.806], "ICOHP_eV": [-6.04, -5.7], "ICOBI": [0.56, 0.528]}}, {"atoms": "1 lifted Al, bonded to 3 Cl of the added atoms", "rise_Å": 2.28, "Bader_charge_e": [2.57, 2.5], "change_of_Löwdin_charge_e": -0.36, "back_bonds_an_atom": {"before": 3.0, "kept": 1.0, "broken": 2.0}, "kept_back_bonds": {"to": "O", "length_Å": [1.832, 1.789], "ICOHP_eV": [-5.55, -5.33], "ICOBI": [0.533, 0.532]}}, {"atoms": "6 O, bonded to 1 H of the added atoms", "rise_Å": 0.04, "Bader_charge_e": [-1.62, -1.46], "change_of_Löwdin_charge_e": 0.14, "back_bonds_an_atom": {"before": 2.0, "kept": 1.3, "broken": 0.7}, "kept_back_bonds": {"to": "Al", "length_Å": [1.863, 1.842], "ICOHP_eV": [-5.43, -5.42], "ICOBI": [0.501, 0.476]}}], "broken_back_bonds_in_the_cell": 4, "held_by_hydrogen_bonds_alone": {"Cl⁻": 1}}, "levels_eV": {"about": "The edges are the highest filled and lowest empty levels on the mesh, from the vacuum over the top face. The whole slab's are often states of its untreated back, so the upper half's take only levels with a third or more of their weight above about the starting slab's middle, and can jump by 1 eV or more as a level crosses that share. They are a thin slab's, which may be surface states, and aren't the bulk's ionisation energy or electron affinity.", "edges": {"r²SCAN+rVV10": {"before": {"whole_slab": [-5.89, -1.68], "upper_half": [-5.89, -1.68]}, "after": {"whole_slab": [-7.69, -3.16], "upper_half": [-7.69, -3.16]}}, "HSE06": {"before": {"whole_slab": [-6.72, -1.47], "upper_half": [-6.72, -1.47]}, "after": {"whole_slab": [-8.54, -2.96], "upper_half": [-8.54, -2.34]}}}, "rise_of_the_vacuum_level_over_the_held_atoms'_potential": {"r²SCAN+rVV10": 1.72, "RPBE": 1.71, "rev-vdW-DF2": 1.63, "HSE06": 1.76}}, "other_structures": {"others_that_r²SCAN+rVV10_relaxed_to_within_0.01_to_0.2_eV_a_cell": 3, "some_with_other_sites_or_bonds (which needn't be the next lowest)": [{"r²SCAN+rVV10_energy_above_this_one_eV_a_cell": 1.78, "added_atoms": "4 H bonded to 1 O; 3 Cl held by hydrogen bonds alone; 2 Cl bonded to 1 H; 2 H bonded to 1 Cl; 1 Cl bonded to 1 Al. Broken bonds of the surface's own: 0."}]}, "structure": {"about": "Relaxed in r²SCAN+rVV10, in Cartesian Å, and without its 35 deepest atoms.", "cell": [[10.363, 0.0, 0.0], [-0.074, 10.699, 0.0], [0.0, 0.0, 31.0]], "added": ["Cl 7.62 2.10 15.17", "Cl 4.84 3.80 13.92", "H 6.13 5.60 13.61", "Cl 0.33 3.18 13.60", "Cl 2.00 6.33 13.54", "Cl 4.86 0.42 13.53", "Cl 7.63 9.27 13.24", "H 8.68 0.15 12.78", "H 3.66 3.82 12.09", "H 6.57 9.83 11.65", "H 0.11 10.06 10.83", "H 1.98 5.01 8.96"], "others": ["Al 6.18 2.09 13.62", "H 9.75 0.97 13.59", "H 6.61 7.12 13.45", "O 6.79 6.20 13.21", "H 9.16 4.94 12.81", "O 9.34 0.92 12.72", "H 1.49 2.09 12.40", "H 8.67 7.77 12.34", "O 8.51 4.47 12.28", "Al 8.90 2.70 12.17", "O 7.10 2.29 12.09", "H 0.85 7.99 12.07", "O 8.95 6.98 11.84", "H 2.24 0.80 11.75", "O 1.79 1.65 11.57", "Al 2.21 5.59 11.55", "Al 7.56 5.78 11.40", "O 3.10 4.05 11.32", "O 0.97 8.19 11.13", "O 3.39 9.87 11.05", "O 6.04 4.65 11.01", "O 3.49 6.74 10.90", "O 6.41 7.10 10.74", "O 0.68 5.58 10.70", "O 6.24 9.92 10.70", "O 4.66 1.89 10.69", "Al 6.17 2.91 10.67", "Al 2.73 8.36 10.65", "O 9.63 2.76 10.55", "Al 4.78 0.13 10.48", "Al 5.09 6.00 10.31", "Al 9.87 7.09 10.27", "O 10.21 10.65 10.12", "Al 3.03 2.66 9.98", "Al 6.92 8.46 9.83", "Al 10.18 4.31 9.75", "Al 0.55 1.66 9.74", "O 8.69 5.65 9.72", "O 8.66 8.55 9.68", "O 1.39 3.33 9.41", "O 2.28 1.09 9.30", "O 6.96 2.61 9.18", "O 2.48 8.62 8.89", "Al 9.15 10.02 8.77", "O 4.12 3.45 8.74", "O 4.57 10.57 8.62", "O 5.21 5.86 8.61", "H 4.96 3.00 8.58", "O 0.08 7.08 8.54", "O 2.50 5.71 8.52", "Al 2.78 10.37 8.49", "O 7.60 0.05 8.30", "O 9.77 1.31 8.24", "O 6.23 8.38 8.17", "Al 7.99 1.81 8.08", "Al 1.75 7.24 8.05", "O 10.02 4.50 7.90", "Al 8.94 5.98 7.80", "Al 6.02 10.09 7.67", "Al 4.01 4.95 7.60", "O 9.97 9.60 7.25", "Al 5.88 6.84 7.18", "O 7.27 5.50 7.12", "O 1.94 10.63 6.96", "Al 0.95 4.02 6.78", "Al 0.23 0.58 6.74", "O 4.10 6.63 6.67", "O 2.73 4.05 6.62", "O 7.60 2.53 6.50", "O 9.01 7.10 6.36", "O 1.59 7.61 6.33", "O 0.80 2.33 6.24", "O 5.13 4.17 6.17", "Al 10.31 8.27 6.16", "Al 6.88 4.15 6.11", "O 5.97 10.43 5.97"]}, "run_times": ["r²SCAN+rVV10 relaxation of the starting surface in our DFT code, with other functionals' single points, 2 runs (111 atoms): 386 to 789 s each on 16 vCPUs (AMD EPYC, Intel Xeon).", "r²SCAN+rVV10 relaxations of a gas in our DFT code, with other functionals' single points, 3 runs (2 to 4 atoms): 64 to 800 s each on 8 vCPUs (AMD EPYC).", "r²SCAN+rVV10 relaxations with the treatment undone, in our DFT code (111 atoms): 114 s on 16 vCPUs (AMD EPYC).", "HSE06 single points in our DFT code, from r²SCAN+rVV10's states, 2 runs (111 to 123 atoms): 566 to 2,341 s each on 32 vCPUs (AMD EPYC 9755, Intel Xeon).", "basin hopping on the learned potentials PET-MAD-XS and PET-MAD-S (1.6), 3 runs (123 atoms): 2,677 to 4,804 s each on 16 vCPUs (AMD EPYC).", "random changes to structures, with no calculation: 8 s on 4 vCPUs (AMD EPYC).", "relaxations with a learned potential, and not DFT, 3 runs (123 atoms): 2 to 41 s each on one shared H100.", "r²SCAN+rVV10 relaxations of a coverage's candidates in our DFT code, with other functionals' single points (123 atoms): 1,177 s on 16 vCPUs (AMD EPYC).", "r²SCAN+rVV10 relaxations of the surfaces that products leave behind, in our DFT code, with other functionals' single points (119 atoms): 692 s on 16 vCPUs (AMD EPYC)."]}